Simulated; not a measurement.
{"formula": "Sc2WSi2", "space_group": "P4/mbm", "property": "optical response and colour of a metal", "method": {"name": "r²SCAN", "program": "dft", "known_error": "In our tests on 21 metals, its reflectance near 633 nm missed the measured one by 4 percentage points in the median, but by 19 to 28 in copper, TiN and AuAl₂, and in an earlier test by 38 in VN."}, "notes": ["The spectrum is that of independent particles, without local fields or spin–orbit coupling. The free electrons' damping isn't calculated, but taken as 0.1 eV. The transitions between bands are smeared by 0.1 eV, and their lifetimes, which would smooth peaks and dips, are left out.", "A reflectance is a flat surface's at normal incidence, and the colour is that of its mirror reflection in daylight. They and ε are means over polarisations. The film is free-standing and has that mean ε, and the sunlight is AM1.5G. The sphere is far smaller than the wavelength, and a value for a range is a mean over photon energy. The dip is the lowest clear local minimum from 390 to 750 nm, and its place is only rough.", "The lowest plasmon is taken as the first energy at which ε₁ rises through zero with an ε₂ under 2, or under 5 if that zero is sharp. The strongest peak of energy loss can lie far higher. Over 8 eV ε₁ often grazes zero, so the plasmon can be many eV wide, and another zero could have counted. Its energy hasn't been tested against measurement."], "structure": {"cell": {"a": 6.662, "c": 3.842}, "sites": [["Sc", "4g", 0.1766, 0.6766, 0], ["W", "2b", 0, 0, 0.5], ["Si", "4h", 0.371, 0.871, 0.5]], "relaxed_in": "r²SCAN", "starting_structure": "a calculated one from the Alexandria database"}, "values": {"unscreened_plasma_energy_of_free_electrons_eV": 3.08, "least_unscreened_plasma_energy_over_polarisations_eV": 3.03, "polarisation_of_plasmon_and_onset": "none, as they are those of the mean ε", "lowest_plasmon_eV": 18.05, "interband_onset_eV": null, "reflectance_percent": {"450 nm": 49, "550 nm": 48, "633 nm": 47, "650 nm": 47}, "permittivity_at_633_nm": {"ε1": 8.0, "ε2": 17}, "dip_in_reflectance": {"wavelength_nm": 700, "reflectance_percent": 44}, "interband_ε2": {"0.5 eV": 44, "0.75 eV": 43, "1 eV": 28, "1.25 eV": 21, "1.5 eV": 17, "2 eV": 17, "3 eV": 13, "5 eV": 8.4}, "colour_CIELAB": {"L*": 75, "a*": -1, "b*": -1, "C*": 2}, "sunlight_absorbed_by_an_opaque_piece_percent": 49, "daylight_through_a_10_nm_film_percent": 25, "width_of_hyperbolic_range_eV": 0.0, "absorption_of_a_small_sphere_in_water_um2_per_um3": {"400 to 700 nm": 13, "700 to 1350 nm": 6.3}, "mean_interband_ε2_from_800_to_2500_nm": 30}, "ground_state": {"method": "r²SCAN", "program": "dft", "energy_above_hull_meV_per_atom": 84, "magnetic_order": "none"}, "notes_on_the_results": {"notes": ["The free electrons' plasma energy is 3.08 eV (3.1 across c and 3.0 along c). The mean ε₁ first rises through zero at 0.44 eV, but with an ε₂ of 52 that is too damped to count as a plasmon. The lowest zero that is sharp, or has little loss, is the plasmon at 18.05 eV.", "Up to 8 eV, the mean ε₂ of the transitions between bands has local peaks of 47 at 0.6 eV, 19 at 2.4 eV and 11 at 6.8 eV. It is already over 1 at 0.3 eV, the lowest energy that is looked at, so no onset is given. A clear window, in which it stays under 1 just above the plasmon, is looked for only where the plasmon lies under 5 eV.", "At 633 nm, depending on the polarisation, it reflects 49% across c and 44% along c, a contrast of 5 points.", "The absorption of a small sphere of it in water has no strong, clear peak between 0.5 and 5 eV, but rises to 42 μm² per μm³ by 5 eV. The sphere's plasmon needs ε₁ near −3.5 and a small ε₂.", "From 5.55 eV to 6.54 eV, ε₁ is negative for one polarisation and positive for another, and that is the widest of several such stretches. But to count as hyperbolic it has to be larger in size than ε₂ in both, and no such range is 0.05 eV wide. Within that stretch it comes nearest at 5.88 eV, where ε is 1.9 + 11i across c and −1.0 + 8.9i along c."]}, "run_times": {"this_property": ["r²SCAN single point with independent-particle optics (10 atoms, 350 k-points, 175-point k-mesh for the optics, 127 bands, k·p interpolation between the k-points): 54 s on 4 vCPUs (AMD EPYC)."]}}